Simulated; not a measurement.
{"formula": "Be2(BO3)F", "space_group": "R-3c", "property": "infrared spectrum", "method": {"name": "r²SCAN, from the harmonic vibrations at Γ and the Born charges", "program": "dft", "known_error": "In our tests of r²SCAN on 200 measured infrared and Raman lines of 41 crystals, half of the frequencies were within 1.6% and nine in ten within 7%, soft ones worst, but no intensity was compared with a measurement."}, "notes": ["By symmetry, the optical modes are 2A1g + 6Eg, seen in Raman spectra alone; 4A2u + 7Eu, seen in infrared spectra alone; and 3A1u + 4A2g, seen in neither.", "Only a few kinds of bond are examined in naming a mode's motion, so it may also stretch others.", "The lines are at their harmonic, transverse frequencies. Stability away from Γ wasn't calculated. Intensities are areas, averaged over directions and for a mole of the formula as it's written. A relative one has the largest as 100, and is null where symmetry forbids the line. Brackets give the direction of the field that is absorbed. Only the main shares of the kinetic energy are given.", "The remaining notes are on the crystal's structure and ground state.", "The gap in r²SCAN is typically 20 to 30% too narrow, by our tests."], "caution": "Some of these results are doubtful; see the notes after them.", "values": {"infrared_active_lines": 11, "strongest_line_cm-1": 1312, "its_intensity_km_per_mol": 2027, "total_intensity_km_per_mol": 5457, "highest_polar_longitudinal_frequency_cm-1": 1460, "lines": [{"frequency_cm-1": 82, "symmetry": "Eg", "relative_intensity": null, "raman_active": true, "kinetic_energy": "O 69%, Be 17%", "motion": "shifts BO₃ groups"}, {"frequency_cm-1": 91, "symmetry": "Eu (⊥ c)", "relative_intensity": 0, "raman_active": false, "kinetic_energy": "F 60%, O 39%"}, {"frequency_cm-1": 214, "symmetry": "Eu (⊥ c)", "relative_intensity": 0, "raman_active": false, "kinetic_energy": "F 91%"}, {"frequency_cm-1": 247, "symmetry": "A2g", "relative_intensity": null, "raman_active": false, "kinetic_energy": "O 73%, B 21%", "motion": "shifts BO₃ groups"}, {"frequency_cm-1": 316, "symmetry": "Eg", "relative_intensity": null, "raman_active": true, "kinetic_energy": "O 93%", "motion": "turns BO₃ groups"}, {"frequency_cm-1": 358, "symmetry": "Eu (⊥ c)", "relative_intensity": 3, "raman_active": false, "kinetic_energy": "O 67%, F 28%", "motion": "turns BO₃ groups"}, {"frequency_cm-1": 402, "symmetry": "A1u", "relative_intensity": null, "raman_active": false, "kinetic_energy": "F 59%, Be 40%"}, {"frequency_cm-1": 435, "symmetry": "A2u (∥ c)", "relative_intensity": 2, "raman_active": false, "kinetic_energy": "O 45%, F 25%, Be 20%"}, {"frequency_cm-1": 580, "symmetry": "A2g", "relative_intensity": null, "raman_active": false, "kinetic_energy": "O 89%", "motion": "turns BO₃ groups"}, {"frequency_cm-1": 612, "symmetry": "A2u (∥ c)", "relative_intensity": 0, "raman_active": false, "kinetic_energy": "O 55%, B 36%"}, {"frequency_cm-1": 666, "symmetry": "A2g", "relative_intensity": null, "raman_active": false, "kinetic_energy": "B 65%, Be 27%", "motion": "bends BO₃ groups"}, {"frequency_cm-1": 666, "symmetry": "Eu (⊥ c)", "relative_intensity": 2, "raman_active": false, "kinetic_energy": "Be 61%, O 31%"}, {"frequency_cm-1": 668, "symmetry": "Eg", "relative_intensity": null, "raman_active": true, "kinetic_energy": "Be 61%, O 32%"}, {"frequency_cm-1": 713, "symmetry": "A2u (∥ c)", "relative_intensity": 32, "raman_active": false, "kinetic_energy": "F 52%, Be 47%", "motion": "stretches Be–F"}, {"frequency_cm-1": 738, "symmetry": "A1g", "relative_intensity": null, "raman_active": true, "kinetic_energy": "Be 97%", "motion": "stretches Be–F"}, {"frequency_cm-1": 749, "symmetry": "A2u (∥ c)", "relative_intensity": 15, "raman_active": false, "kinetic_energy": "O 48%, B 42%", "motion": "bends BO₃ groups"}, {"frequency_cm-1": 783, "symmetry": "Eu (⊥ c)", "relative_intensity": 93, "raman_active": false, "kinetic_energy": "Be 81%, O 17%", "motion": "stretches Be–O"}, {"frequency_cm-1": 785, "symmetry": "Eg", "relative_intensity": null, "raman_active": true, "kinetic_energy": "Be 81%, O 17%", "motion": "stretches Be–O"}, {"frequency_cm-1": 829, "symmetry": "Eu (⊥ c)", "relative_intensity": 22, "raman_active": false, "kinetic_energy": "O 65%, Be 33%", "motion": "bends BO₃ groups"}, {"frequency_cm-1": 830, "symmetry": "Eg", "relative_intensity": null, "raman_active": true, "kinetic_energy": "O 64%, Be 34%", "motion": "bends BO₃ groups"}, {"frequency_cm-1": 846, "symmetry": "A1u", "relative_intensity": null, "raman_active": false, "kinetic_energy": "Be 59%, F 41%", "motion": "stretches Be–F"}, {"frequency_cm-1": 900, "symmetry": "A2g", "relative_intensity": null, "raman_active": false, "kinetic_energy": "Be 58%, O 30%"}, {"frequency_cm-1": 994, "symmetry": "A1u", "relative_intensity": null, "raman_active": false, "kinetic_energy": "O 99%", "motion": "stretches B–O symmetrically"}, {"frequency_cm-1": 996, "symmetry": "A1g", "relative_intensity": null, "raman_active": true, "kinetic_energy": "O 97%", "motion": "stretches B–O symmetrically"}, {"frequency_cm-1": 1312, "symmetry": "Eu (⊥ c)", "relative_intensity": 100, "raman_active": false, "kinetic_energy": "B 74%, O 25%", "motion": "stretches B–O antisymmetrically"}, {"frequency_cm-1": 1314, "symmetry": "Eg", "relative_intensity": null, "raman_active": true, "kinetic_energy": "B 74%, O 25%", "motion": "stretches B–O antisymmetrically"}]}, "structure": {"cell": {"a": 4.438, "c": 24.951}, "sites": [["Be", "12c", 0, 0, 0.0629], ["B", "6a", 0, 0, 0.25], ["O", "18e", 0.3087, 0, 0.25], ["F", "6b", 0, 0, 0]], "relaxed_in": "r²SCAN", "starting_structure": "a measured one from the Crystallography Open Database"}, "ground_state": {"method": "r²SCAN", "program": "dft", "energy_above_hull_meV_per_atom": 0, "magnetic_order": "none"}, "notes_on_the_results": {"notes": ["The second strongest line, at 783 cm⁻¹, is 93% as strong as the strongest, so a small error could make them change places.", "The Born charges, as means over directions and each element's atoms, are 1.87 for Be, 2.04 for B, −1.57 for O and −1.06 for F. A line's dipole needn't follow from the mean Born charges, since their principal values run from 0.71 to 2.70 for B, from −2.32 to −0.75 for O and from −1.80 to −0.69 for F."]}, "run_times": {"this_property": ["r²SCAN DFPT Γ-point phonons, permittivity and Born charges with their ground state (14 atoms, 64 k-points, further k-points of its own for the field's response): 18 s on 16 vCPUs (AMD EPYC)."]}}